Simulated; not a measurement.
{"molecule": "Rh(MeCp)2", "what": "The cross section and rate for the ionisation of bis(methylcyclopentadienyl)rhodium by electrons, with its polarisability, in the gas", "formula": "C12H14Rh", "ligands": {"MeCp": "methylcyclopentadienyl"}, "about": "Each species is calculated as one molecule in vacuum, in its lowest form found. Molecules are chosen to fill series, and some have never been made.", "series": ["The ions of M(MeCp)2, in the gas", "The ions of RhX2, in the gas"], "method": {"structure": "The lowest form found of the neutral, a doublet, from starts that the learned potential OrbMol-v2 proposed. It was relaxed in ωB97X-D3(BJ), in PySCF.", "cross_section": "The binary-encounter-Bethe (BEB) model of Kim and Rudd (Phys. Rev. A 50, 3954), a formula with no fitted constant, on the binding and kinetic energies of Hartree–Fock orbitals from PySCF 2.15.1. Those are in def2-TZVP. The level with the largest share (91%) of the orbital that ωB97X-D3(BJ)'s ion lacks is moved to ωB97M-V's vertical ionisation energy, as is any that lies above that, and the others keep Hartree–Fock's energies, which are often too deep. The rates depend strongly on those levels, so they're rougher than the peak. It's the total over all the ions that a collision gives, but leaves out excitation followed by autoionisation. Orbitals of like energies are listed together. Atoms beyond Ne have that basis uncontracted, and SBKJC core potentials, after Huo and Kim (Chem. Phys. Lett. 319, 576). Ionisation from those cores is left out.", "on_G₀W₀'s_levels": "The same sum, on ωB97X-D3(BJ)'s orbitals in that basis, with their binding energies from PySCF's G₀W₀ (density-fitted, by analytic continuation), and with no level moved. Each estimates a band of the photoelectron spectrum, without spin–orbit coupling, though beyond about 20 eV a real band often breaks up into satellites. Levels that DFT puts deeper than 40 eV only keep DFT's energies, and are marked so. A level's make-up is Löwdin's, in the free atoms' orbitals. Each spin has levels of its own, which only roughly stand for the ion's multiplets.", "dipole_and_polarisability": "ωB97M-V without its VV10 term, in PySCF, with all electrons in x2c-TZVPPall and diffuse functions. The polarisability is the electronic part alone, from the dipole in small static fields."}, "checks_against_measurements": ["On 1 measured peak cross section of a transition metal's compound, BEB on Hartree–Fock's levels is off by 0.30 Å² (2.0%), but that is too few to judge. BEB on G₀W₀'s levels is off by 9.7%.", "The rates, and the cross sections away from the peak, aren't checked.", "On 23 measured first photoelectron bands of transition metals' compounds (mostly closed shells), G₀W₀ is off by a mean of 0.25 eV (2.6%) and at most 0.7 eV, which passes the limit of 5% that was set beforehand. Their deeper levels aren't checked.", "On 16 measured polarisabilities (of hydrides, halides, three metallocenes and OsO4), ωB97M-V is off by a mean of 0.31 Å³ (3.6%), which passes the limit of 6% that was set beforehand, as do its trends. It had no case like this one, so this counts as unchecked."], "vertical_ionisation_energy_eV": {"ωB97M-V": 4.84, "PBE0-D3(BJ)": 4.75, "r²SCAN-D4": 4.69, "B2GP-PLYP-D3(BJ)": 4.48}, "Hartree–Fock_orbitals_[binding_eV,kinetic_eV,electrons]": [[5.9, 52.2, 1, "moved to the ionisation energy"], [7.9, 29.6, 1], [8.4, 29.5, 2], [9.2, 28.9, 1], [9.6, 35.8, 1], [10.2, 45.2, 1], [10.2, 67.1, 2], [10.5, 44.1, 1], [10.8, 69.7, 2], [11.0, 72.1, 1], [11.5, 69.9, 1], [13.1, 28.7, 2], [13.1, 50.2, 1], [13.5, 35.7, 3], [13.5, 42.2, 1], [14.0, 38.8, 4], [14.6, 33.7, 6], [15.1, 33.8, 3], [15.6, 27.7, 6], [15.9, 42.1, 1], [16.2, 24.5, 2], [18.5, 31.6, 4], [19.6, 33.2, 4], [20.2, 35.1, 4], [24.3, 39.0, 4], [26.2, 41.4, 4], [27.6, 37.8, 4], [31.8, 38.3, 4], [62.7, 64.8, 3], [64.7, 65.1, 2], [65.9, 64.8, 1], [101.4, 43.2, 2], [305.6, 435.9, 24]], "BEB_cross_section_Å²": {"8 eV": 0.761, "10 eV": 1.81, "12 eV": 3.47, "15 eV": 6.39, "20 eV": 12.9, "30 eV": 22.8, "50 eV": 31.0, "70 eV": 32.8, "100 eV": 31.9, "200 eV": 25.5, "500 eV": 15.0, "1000 eV": 9.12}, "its_peak": {"eV": 74, "Å²": 32.8}, "BEB_rate_coefficient_for_Maxwellian_electrons_m³_per_s": {"kT = 2 eV": {"value": 2.7e-15, "with_the_methods'_highest_and_lowest_ionisation_energies": [2.7e-15, 3.3e-15]}, "kT = 3 eV": {"value": 1.2e-14, "with_the_methods'_highest_and_lowest_ionisation_energies": [1.2e-14, 1.3e-14]}, "kT = 5 eV": {"value": 5.6e-14, "with_the_methods'_highest_and_lowest_ionisation_energies": [5.6e-14, 5.8e-14]}, "kT = 10 eV": {"value": 2.4e-13, "with_the_methods'_highest_and_lowest_ionisation_energies": [2.4e-13, 2.5e-13]}}, "on_G₀W₀'s_levels": {"G₀W₀_levels_[binding_eV,kinetic_eV,electrons,make-up]": [[4.8, 62.9, 1, "64% C 2p, 36% Rh 4d"], [7.8, 65.7, 2, "83% Rh 4d"], [8.0, 68.5, 2, "86% Rh 4d"], [8.1, 32.4, 2, "92% C 2p"], [8.2, 34.0, 1, "89% C 2p"], [8.4, 46.0, 1, "63% C 2p, 36% Rh 4d"], [8.4, 54.5, 1, "56% Rh 4d, 43% C 2p"], [8.4, 69.5, 1, "86% Rh 4d"], [9.6, 41.8, 1, "66% C 2p, 29% Rh 4d"], [9.9, 45.7, 2, "58% C 2p, 33% Rh 4d"], [10.6, 52.3, 1, "50% C 2p, 42% Rh 4d"], [12.0, 30.1, 2, "86% C 2p"], [12.3, 36.2, 4, "72% C 2p, 25% H 1s"], [12.6, 39.4, 4, "86% C 2p"], [13.2, 36.3, 4, "72% C 2p, 21% H 1s"], [13.3, 28.2, 2, "72% C 2p"], [13.6, 34.7, 3, "69% C 2p, 27% H 1s"], [13.9, 36.7, 1, "59% C 2p, 25% H 1s"], [14.4, 28.6, 5, "65% C 2p, 29% H 1s"], [14.5, 28.3, 1, "61% C 2p, 32% H 1s"], [14.7, 24.6, 2, "76% C 2p"], [16.6, 33.2, 4, "60% C 2p, 21% H 1s"], [17.5, 32.8, 4, "51% C 2p, 24% H 1s"], [17.8, 35.8, 4, "51% C 2p, 24% C 2s"], [21.1, 40.0, 4, "46% C 2s, 30% C 2p"], [22.3, 42.2, 4, "55% C 2s, 30% C 2p"], [23.7, 38.6, 4, "57% C 2s, 23% C 2p"], [26.7, 38.9, 4, "64% C 2s, 24% C 2p"], [55.6, 65.2, 4, "98% Rh 4p", "DFT's"], [56.5, 65.2, 2, "98% Rh 4p", "DFT's"], [89.3, 43.8, 2, "96% Rh 4s", "DFT's"], [279.7, 435.5, 24, "99% C 1s", "DFT's"]], "BEB_cross_section_Å²": {"8 eV": 0.707, "10 eV": 2.56, "12 eV": 4.78, "15 eV": 9.2, "20 eV": 17.4, "30 eV": 28.8, "50 eV": 37.5, "70 eV": 39.1, "100 eV": 37.7, "200 eV": 29.7, "500 eV": 17.3, "1000 eV": 10.5}, "its_peak": {"eV": 70, "Å²": 39.1}, "BEB_rate_coefficient_for_Maxwellian_electrons_m³_per_s": {"kT = 2 eV": 3.4e-15, "kT = 3 eV": 1.6e-14, "kT = 5 eV": 7.4e-14, "kT = 10 eV": 3.1e-13}, "agreement": "Its first level, at 4.78 eV, is 1% below ωB97M-V's vertical ionisation energy. Its peak is 19% above that on Hartree–Fock's levels, and its rate at kT = 3 eV is 33% above theirs."}, "in_ωB97M-V": {"dipole_moment_D": 0.52, "mean_polarisability_Å³": 24.5}, "atoms_in_ωB97X-D3(BJ)_Å": "Rh 0.000 0.000 0.000; C -1.003 -0.189 2.039; C -1.917 -0.506 0.972; C -2.644 -1.809 0.802; C -2.165 0.698 0.229; C -1.284 1.690 0.719; C -0.568 1.142 1.848; H -0.656 -0.882 2.804; H -2.940 -1.961 -0.246; H -2.013 -2.657 1.107; H -3.559 -1.830 1.418; H -2.846 0.793 -0.616; H -1.192 2.710 0.347; H 0.155 1.679 2.460; C 1.905 -1.243 -0.266; C 0.848 -1.707 -1.117; C 0.268 -3.093 -1.125; C 0.579 -0.680 -2.093; C 1.346 0.453 -1.747; C 2.151 0.113 -0.597; H 2.359 -1.805 0.549; H 0.844 -3.754 -1.794; H -0.774 -3.083 -1.476; H 0.286 -3.533 -0.117; H -0.139 -0.754 -2.909; H 1.349 1.414 -2.262; H 2.872 0.772 -0.114", "run_times": ["ωB97X-D3(BJ) relaxations of a neutral species, with its vibrations, and its single points in four functionals and with spin–orbit coupling, and its ions at that structure, its Hartree–Fock orbitals and its dipole in small fields, in PySCF (27 atoms): 4,143 s on 16 vCPUs (AMD EPYC).", "ωB97X-D3(BJ) single points of a neutral and its cation, with the neutral's Hartree–Fock orbitals and G0W0 levels, in PySCF (27 atoms): 804 s on 16 vCPUs (AMD EPYC)."]}